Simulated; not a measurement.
{"formula": "K2LiVAs2", "space_group": "Ibam", "property": "relaxed structure and formation energy", "method": {"name": "r²SCAN+rVV10", "program": "dft"}, "notes": ["A learned potential took the relaxation's first steps, and DFT finished it. No distortion of lower symmetry was looked for, except any that an order of spins or orbitals brings, so the crystal may be unstable against one.", "The hull is built from a list of measured and predicted phases of these elements, in the same method. Most of those were relaxed by a learned potential and then loosely by DFT, which in a few left the potential's cell as it was.", "In our tests the cohesive energies of 22 transition metals missed by 0.4 eV per atom on average, and a compound carries its elements' errors in proportion.", "The states at the Fermi level are averaged over about 0.1 eV.", "The formation energy is relative to bcc K, bcc Li, bcc V and grey As.", "Our list of phases has no other structure of this formula, so none was compared.", "r²SCAN+rVV10 can give a metal moments that are too large, or that the real one lacks, and can choose the wrong order."], "caution": "Some of these results are doubtful; see the notes after them.", "values": {"formation_energy_eV_per_atom": -0.678, "energy_above_hull_meV_per_atom": 0, "cohesive_energy_eV_per_atom": 3.1, "band_gap_eV": 0.0, "states_at_fermi_level_per_eV_per_atom": 0.43, "unenhanced_sommerfeld_coefficient_mJ_per_K2_per_mol_of_atoms": 1.02, "density_g_per_cm3": 3.23, "volume_Å3_per_atom": 24.47, "magnetic_order": "ferromagnetic", "kind_of_order_is_decided_in_this_method": false, "net_moment_μB_per_formula_unit": 2.0, "dimensions_of_bonding": 3, "is_polar": false, "nearest_neighbours_Å": {"V–As": 2.5, "Li–As": 2.69, "K–Li": 3.34}, "neighbours": {"K": "2 Li at 3.34 Å, 5 As (3 at 3.41, 1 at 3.43 and 1 at 3.47 Å), 2 V at 3.50 Å and 4 K at 3.85 Å [1 more As at 3.91 Å]", "Li": "4 As at 2.69 Å, 2 Li at 3.14 Å, 2 V at 3.17 Å and 4 K at 3.34 Å [LiAs₄ tetrahedron, angles 99 to 122°]", "V": "4 As at 2.50 Å, 2 V at 3.14 Å, 2 Li at 3.17 Å and 4 K at 3.50 Å [VAs₄ tetrahedron, angles 102 to 117°]", "As": "2 V at 2.50 Å, 2 Li at 2.69 Å and 5 K (3 at 3.41, 1 at 3.43 and 1 at 3.47 Å)"}, "lowest_mixture_of_other_formulas": [{"formula": "K2VAs2", "space_group": "Ibam", "share_of_atoms": 0.513, "formation_energy_eV_per_atom": -0.658, "structure_is_by_analogy": true}, {"formula": "KLi2As", "space_group": "Pmmn", "share_of_atoms": 0.333, "formation_energy_eV_per_atom": -0.713, "structure_is_from": "the Materials Project"}, {"formula": "V3As", "space_group": "Pm-3n", "share_of_atoms": 0.077, "formation_energy_eV_per_atom": -0.55, "structure_is_from": "the Materials Project"}, {"formula": "K7VAs4", "space_group": "Pmn2_1", "share_of_atoms": 0.077, "formation_energy_eV_per_atom": -0.574, "structure_is_by_analogy": true}], "energy_above_that_mixture_meV_per_atom": -16}, "structure": {"cell": {"a": 6.34, "b": 14.742, "c": 6.284}, "sites": [["K", "8j", 0.224, 0.1756, 0], ["Li", "4a", 0, 0, 0.25], ["V", "4b", 0.5, 0, 0.25], ["As", "8j", 0.2256, 0.411, 0]], "relaxed_in": "r²SCAN+rVV10", "before_relaxation": {"source": "a guess, made by putting other elements into another crystal's structure, and relaxing or resizing it with learned potentials", "space_group": "Ibam", "cell": {"a": 6.392, "b": 15.084, "c": 6.249}, "sites": [["K", "8j", 0.2248, 0.1737, 0], ["Li", "4a", 0, 0, 0.25], ["V", "4b", 0.5, 0, 0.25], ["As", "8j", 0.2226, 0.4122, 0]]}}, "notes_on_the_results": {"notes": ["Through its 4 As, Li shares edges with 2 Li and 2 V, and corners with 4 V. Through its 4 As, V shares edges with 2 Li and 2 V, and corners with 4 Li. That count leaves out K.", "The relaxed crystal is itself among the listed phases, one built by analogy with a form of K₂LiMnAs₂.", "The magnetic order is undecided, since the lowest states are too close to rank with confidence."], "on_the_method": {"known_error": "On compounds with a large volume per atom in our tests, it missed measured formation enthalpies by 0.06 eV per atom and volumes by 1.7% on average. Its competing phases and elements may have used any of our builds. Put on one zero, their energies agreed within 0.13 meV per atom in nine of ten, but about one magnetic run in fifty ended in another state."}}, "run_times": {"relaxation_and_ground_state": ["The learned potential PET-OMat, first guess at the structure, which DFT may not use (12 atoms): 8 s on 4 vCPUs (Intel Xeon).", "r²SCAN+rVV10 single point, 2 runs (12 atoms): 19 s (147 k-points, light settings) and 47 s (32 k-points, spin-polarised) on 4 vCPUs (Intel Xeon).", "r²SCAN+rVV10 single point, 15 runs (spin-polarised): from 8 s (24 atoms, 80 k-points, light settings) to 91 s (24 atoms, 240 k-points) on 16 vCPUs, summing to 7.0 min.", "r²SCAN+rVV10 relaxation, 2 runs (spin-polarised): 13 s (12 atoms, 147 k-points, 6 steps) and 36 s (24 atoms, 30 k-points, 5 steps) on 16 vCPUs.", "r²SCAN+rVV10 single point, 2 runs (spin-polarised, light settings): 17 s (12 atoms, 147 k-points) and 52 s (24 atoms, 80 k-points) on 16 vCPUs.", "r²SCAN+rVV10 single point with band energies, 2 runs (12 atoms, 480 k-points, spin-polarised): 15 s (bands at 19 k-points) and 22 s (bands at 169 k-points) on 16 vCPUs (AMD EPYC).", "Together these used 2.6 vCPU-hours."]}}